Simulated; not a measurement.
{"formula": "ErCo3Si2", "space_group": "Imma", "property": "orbital make-up of the electronic states", "method": {"name": "r²SCAN, with Löwdin's projections of the states", "program": "our DFT code", "known_error": "In our tests on 61 crystals, our DFT code and VASP agreed within 0.05 eV on a centre and 1 point on a share nine times in ten, but another choice of orbitals often changes a share by 10 to 60% of itself, and typically moves a centre by 0.1 eV, or by 0.3 for an early metal's d and 0.7 for a metal's p."}, "notes": ["Our DFT code projects the states on free atoms' orbitals, made orthogonal by Löwdin's method, and our own script averages over energy, so counts and shares are approximate.", "A shell's centre is the mean energy of the middle 80% of its filled states, over all its element's atoms, and its marks are the means around their 10% and 90% points. Its count includes its share of the bonds, so a formally empty shell has one too.", "Energies are from the Fermi level, and states are counted down to −12 eV, or −17 for Er 5d and Si 3p. A shell may have gaps between its marks, so its centre is a mean and needn't be a level. Weight in a distant band can pull a mark far out, and the centre too.", "Densities of states are of both spins, and are converged to about 5%, except beside narrow peaks and in dips. Those at the Fermi level are averaged over about 0.1 eV, so beside a steep edge they take in its tail.", "The rest of the states lies in shells that aren't named, such as most elements' outer s, or in no orbital, as between the atoms. Most metals' empty p shells aren't projected on, so their neighbours' counts and shares take in part of that weight.", "The d shell of Er is wide enough to take in part of the neighbours' states, so its weight in the filled states and at the Fermi level can be too high.", "The remaining notes are on the crystal's structure and ground state.", "Er is calculated as trivalent, with its 4f electrons held in the core, so their moment and levels are left out. Its PAW file is pslibrary's, regenerated with an added f projector that was set by agreement with VASP.", "r²SCAN puts the magnetic metals Cr, Fe and Co too low in energy beside many of their compounds, so one that has been made can seem unstable, most of all where that element is among its competing phases."], "structure": {"cell": {"a": 6.781, "b": 8.943, "c": 5.183}, "sites": [["Er", "4e", 0, 0.25, 0.715], ["Co", "4c", 0.25, 0.25, 0.25], ["Co", "8f", 0.2786, 0, 0], ["Si", "8h", 0, 0.08, 0.2028]], "relaxed_in": "r²SCAN", "starting_structure": "a calculated one from the Materials Project"}, "values": {"filled_shells": {"Er 5d": {"electrons_per_atom": 2.3, "centre_eV": -2.74, "lower_mark_eV": -7.8, "upper_mark_eV": -0.7}, "Co 3d": {"electrons_per_atom": 8.0, "centre_eV": -1.8, "lower_mark_eV": -3.9, "upper_mark_eV": -0.6}, "Si 3p": {"electrons_per_atom": 2.9, "centre_eV": -4.22, "lower_mark_eV": -7.3, "upper_mark_eV": -1.6}}, "states_at_the_fermi_level_per_eV_per_atom": 0.28, "mean_states_per_eV_per_atom_in_ranges_from_the_fermi_level": {"−1.5 to 0 eV": 1.38, "−0.3 to 0 eV": 0.44, "0 to 0.3 eV": 0.24, "0 to 1.5 eV": 0.52}, "shares_at_the_fermi_level_percent": {"Co 3d": 63, "Si 3p": 13, "Er 5d": 11, "the rest": 13}, "states_at_the_fermi_level_per_eV_per_atom_of_its_element": {"Er 5d": 0.18, "Co 3d": 0.35, "Si 3p": 0.11}}, "ground_state": {"method": "r²SCAN", "program": "our DFT code", "energy_above_hull_meV_per_atom": 15, "magnetic_order_without_4f_moments": "none"}, "notes_on_the_results": {"notes": ["Within 1.5 eV of the Fermi level the density of states, per eV and atom and averaged over about 0.1 eV, is highest (1.93) at −0.70 eV. It stays above half of that from −2.68 to −0.43 eV, which reaches beyond those 1.5 eV. Within 1.5 eV of the Fermi level it is lowest (0.23) at +0.35 eV."]}, "run_times": {"this_property": ["Our DFT code, r²SCAN single point with density of states (12 atoms, 9×9×9 k-mesh, 16×16×16 k-mesh for the density of states): 56 s on 16 vCPUs (AMD EPYC)."]}}